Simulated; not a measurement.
{"formula": "Ca5NbN5", "space_group": "Cm", "property": "electric field gradients and quadrupole couplings", "method": {"name": "r²SCAN", "program": "dft", "known_error": "In our tests on 74 crystals, 83 quadrupole couplings of various elements lay typically 10% from the measured ones, and within 25% four times in five, though small ones can be far off."}, "notes": ["The gradients are for atoms at rest. Vzz is the tensor's principal value of largest size. A coupling is the size of eQVzz/h, for the isotope's tabulated quadrupole moment Q (Stone, IAEA, INDC(NDS)-0833, 2021). A site's number counts its element's sites in the structure's order."], "caution": "Some of these results are doubtful; see the notes after them.", "values": {"sites": {"Ca1": {"Vzz_1e21_V_per_m2": 0.28, "asymmetry": 0.39, "isotope": "43Ca", "quadrupole_coupling_size_MHz": 0.273, "highest_NQR_line_MHz": 0.058}, "Ca2": {"Vzz_1e21_V_per_m2": -4.24, "asymmetry": 0.05, "isotope": "43Ca", "quadrupole_coupling_size_MHz": 4.19, "highest_NQR_line_MHz": 0.897}, "Ca3": {"Vzz_1e21_V_per_m2": 4.11, "asymmetry": 0.8, "isotope": "43Ca", "quadrupole_coupling_size_MHz": 4.05, "highest_NQR_line_MHz": 0.809}, "Ca4": {"Vzz_1e21_V_per_m2": 4.93, "asymmetry": 0.04, "isotope": "43Ca", "quadrupole_coupling_size_MHz": 4.87, "highest_NQR_line_MHz": 1.04}, "Ca5": {"Vzz_1e21_V_per_m2": -3.21, "asymmetry": 0.92, "isotope": "43Ca", "quadrupole_coupling_size_MHz": 3.16, "highest_NQR_line_MHz": 0.616}, "Ca6": {"Vzz_1e21_V_per_m2": 6.28, "asymmetry": 0.46, "isotope": "43Ca", "quadrupole_coupling_size_MHz": 6.2, "highest_NQR_line_MHz": 1.3}, "Ca7": {"Vzz_1e21_V_per_m2": -3.92, "asymmetry": 0.22, "isotope": "43Ca", "quadrupole_coupling_size_MHz": 3.87, "highest_NQR_line_MHz": 0.826}, "Nb1": {"Vzz_1e21_V_per_m2": -8.82, "asymmetry": 0.31, "Vzz_axis": "towards a neighbouring N", "isotope": "93Nb", "quadrupole_coupling_size_MHz": 68.2, "highest_NQR_line_MHz": 11.3}, "Nb2": {"Vzz_1e21_V_per_m2": -7.74, "asymmetry": 0.09, "Vzz_axis": "towards a neighbouring N", "isotope": "93Nb", "quadrupole_coupling_size_MHz": 59.9, "highest_NQR_line_MHz": 9.97}, "N1": {"Vzz_1e21_V_per_m2": 2.45, "asymmetry": 0.04, "isotope": "14N", "quadrupole_coupling_size_MHz": 1.21, "highest_NQR_line_MHz": 0.92}, "N2": {"Vzz_1e21_V_per_m2": -2.07, "asymmetry": 0.87, "isotope": "14N", "quadrupole_coupling_size_MHz": 1.02, "highest_NQR_line_MHz": 0.992}, "N3": {"Vzz_1e21_V_per_m2": -3.25, "asymmetry": 0.08, "isotope": "14N", "quadrupole_coupling_size_MHz": 1.61, "highest_NQR_line_MHz": 1.24}, "N4": {"Vzz_1e21_V_per_m2": -1.18, "asymmetry": 0.5, "isotope": "14N", "quadrupole_coupling_size_MHz": 0.583, "highest_NQR_line_MHz": 0.51}, "N5": {"Vzz_1e21_V_per_m2": -2.18, "asymmetry": 0.54, "isotope": "14N", "quadrupole_coupling_size_MHz": 1.08, "highest_NQR_line_MHz": 0.955}, "N6": {"Vzz_1e21_V_per_m2": -2.98, "asymmetry": 0.25, "isotope": "14N", "quadrupole_coupling_size_MHz": 1.47, "highest_NQR_line_MHz": 1.2}, "N7": {"Vzz_1e21_V_per_m2": 1.69, "asymmetry": 0.77, "isotope": "14N", "quadrupole_coupling_size_MHz": 0.838, "highest_NQR_line_MHz": 0.789}, "N8": {"Vzz_1e21_V_per_m2": -1.0, "asymmetry": 0.07, "isotope": "14N", "quadrupole_coupling_size_MHz": 0.493, "highest_NQR_line_MHz": 0.378}}}, "structure": {"cell": {"a": 11.963, "b": 6.936, "c": 8.788, "beta": 100.24}, "sites": [["Ca", "2a", 0, 0, 0], ["Ca", "2a", 0.0966, 0, 0.6746], ["Ca", "2a", 0.3665, 0, 0.3343], ["Ca", "2a", 0.5064, 0, 0.0434], ["Ca", "4b", 0.1226, 0.2413, 0.3493], ["Ca", "4b", 0.2376, 0.2552, 0.0173], ["Ca", "4b", 0.3622, 0.261, 0.6572], ["Nb", "2a", 0.6081, 0, 0.7299], ["Nb", "2a", 0.871, 0, 0.2797], ["N", "2a", 0.1835, 0, 0.1551], ["N", "2a", 0.2468, 0, 0.541], ["N", "2a", 0.5573, 0, 0.5103], ["N", "2a", 0.7035, 0, 0.2029], ["N", "2a", 0.7745, 0, 0.8067], ["N", "2a", 0.9256, 0, 0.4987], ["N", "4b", 0.0487, 0.2764, 0.833], ["N", "4b", 0.4276, 0.2741, 0.1816]], "relaxed_in": "r²SCAN", "starting_structure": "a calculated one from the Materials Project"}, "ground_state": {"method": "r²SCAN", "program": "dft", "energy_above_hull_meV_per_atom": 18, "magnetic_order": "none"}, "notes_on_the_results": {"notes": ["By Löwdin's projections, Nb1's d orbitals hold 3.65 electrons, and dxy + dx²−y² − (dxz + dyz)/2 − dz² is −0.14, with z along the axis of Vzz; Nb2's d orbitals hold 3.63 electrons, and dxy + dx²−y² − (dxz + dyz)/2 − dz² is −0.08, with z along the axis of Vzz. These counts move charge from anions to cations, so they compare only between sites with like neighbours, and to about 0.03 electron. A positive imbalance makes Vzz more positive, but uneven p orbitals, which aren't counted, often outweigh it.", "Where the asymmetry is near 1, Vzz's sign and axis say little.", "The remaining notes are on the crystal's structure and ground state.", "The crystal lies 18 meV per atom above another structure of this formula, one built by analogy with a form of Sr₅NbN₅, in space group Pbcm.", "At its size, the gap in r²SCAN is typically 20 to 40% too narrow, by our tests, and can be under half the real one."]}, "run_times": {"this_property": ["r²SCAN single point with electric field gradients (22 atoms, 128 k-points): 17 s on 16 vCPUs (AMD EPYC).", "r²SCAN single point (22 atoms, 128 k-points): 23 s on 16 vCPUs (AMD EPYC).", "Together these used 11 vCPU-minutes."]}}